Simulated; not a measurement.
{"formula": "YPSe2S2", "space_group": "P-1", "property": "electronic permittivity and Born charges", "method": {"name": "HSE06 perturbation theory, with the ions held, on the structure from r²SCAN+rVV10", "program": "dft", "known_error": "In our tests of HSE06 on 19 crystals without moments, the electronic permittivity was typically 2% from the measured one, and at worst 35% too low."}, "notes": ["The indices and the reflectance, at normal incidence, hold well below the gap and above the vibrations, and the polarisability is by Clausius and Mossotti's relation. A single permittivity is a mean over directions, and the single index and the reflectance follow from the mean electronic permittivity. The principal indices are listed lowest first, and the birefringence is their spread.", "Tensors have x along a and y in the plane of a and b, and a Born tensor is that of the atom at its site's listed position, with a row for each direction of the field. An element's sites are numbered in the structure's order.", "The structure's stability wasn't tested in HSE06.", "The remaining notes are on the crystal's structure and ground state.", "The gap in r²SCAN+rVV10 is typically 20 to 30% too narrow, by our tests."], "structure": {"cell": {"a": 6.524, "b": 6.733, "c": 6.853, "alpha": 86.01, "beta": 87.14, "gamma": 84.84}, "sites": [["Y", "2i", 0.2068, 0.2064, 0.0664], ["P", "2i", 0.3038, 0.7627, 0.795], ["Se", "2i", 0.1081, 0.5202, 0.7451], ["Se", "2i", 0.3777, 0.764, 0.1093], ["S", "2i", 0.1016, 0.0125, 0.7414], ["S", "2i", 0.4393, 0.2474, 0.3778]], "relaxed_in": "r²SCAN+rVV10", "starting_structure": "a calculated one from the Open Quantum Materials Database"}, "values": {"electronic_permittivity": 5.32, "refractive_index": 2.31, "principal_refractive_indices": [2.116, 2.363, 2.431], "birefringence": 0.315, "reflectance_below_the_gap": 0.156, "electronic_polarisability_Å3_per_formula_unit": 21.1, "electronic_permittivity_tensor": [[5.9, 0.05, -0.09], [0.05, 5.56, 0.18], [-0.09, 0.18, 4.51]], "born_charges_e": [{"site": "Y", "mean": 3.26, "tensor": [[4.31, 0.1, -0.1], [-0.1, 3.44, 0.07], [0.14, 0.23, 2.03]]}, {"site": "P", "mean": 2.29, "tensor": [[3.11, 0.1, -0.16], [0.21, 2.34, 0.32], [-0.43, 0.18, 1.42]]}, {"site": "Se1", "mean": -1.29, "tensor": [[-1.5, -0.13, 0.14], [-0.27, -1.8, 0.21], [0.07, 0.03, -0.58]]}, {"site": "Se2", "mean": -1.34, "tensor": [[-1.88, 0.05, 0.02], [0.01, -1.38, -0.24], [0.02, -0.23, -0.76]]}, {"site": "S1", "mean": -1.49, "tensor": [[-1.69, 0.03, 0.04], [0.25, -1.94, -0.21], [-0.01, -0.1, -0.85]]}, {"site": "S2", "mean": -1.42, "tensor": [[-2.35, -0.16, 0.06], [-0.1, -0.66, -0.16], [0.22, -0.1, -1.26]]}]}, "ground_state": {"method": "r²SCAN+rVV10", "program": "dft", "energy_above_hull_meV_per_atom": 5, "magnetic_order": "none"}, "notes_on_the_results": {"notes": ["Light that passes straight through the layers has indices of 2.354 and 2.430, which differ by 0.076."]}, "run_times": {"this_property": ["HSE06 single point (12 atoms, 16 k-points): 18 s on 16 vCPUs (AMD EPYC).", "HSE06 DFPT permittivity and Born charges with their ground state (12 atoms, 16 k-points, further k-points of its own for the field's response): 3.5 min on 16 vCPUs (AMD EPYC).", "Together these used 61 vCPU-minutes."]}}